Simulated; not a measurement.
{"formula": "InNb6Te8", "space_group": "P-6", "property": "relaxed structure and formation energy", "method": {"name": "r²SCAN", "program": "dft", "known_error": "On compounds other than oxides and halides in our tests, it missed measured formation enthalpies by 0.06 eV per atom and volumes by 1.6% on average. Its competing phases and elements may have used any of our builds. Put on one zero, their energies agreed within 0.13 meV per atom in nine of ten, but about one magnetic run in fifty ended in another state."}, "notes": ["A learned potential took the relaxation's first steps, and DFT finished it. No distortion of lower symmetry was looked for, except any that an order of spins or orbitals brings, so the crystal may be unstable against one.", "The values with spin–orbit coupling rest on a further run, with no atom moved. All the others leave it out.", "The hull is built from a list of measured and predicted phases of these elements, in the same method. Most of those were relaxed by a learned potential and then loosely by DFT, which in a few left the potential's cell as it was.", "In our tests the cohesive energies of 22 transition metals missed by 0.4 eV per atom on average, and a compound carries its elements' errors in proportion.", "The states at the Fermi level are averaged over about 0.1 eV.", "A label such as Nb1 counts that element's sites, in the structure's order.", "The formation energy is relative to tetragonal In, bcc Nb and trigonal Te.", "Our list of phases has no other structure of this formula, so none was compared."], "values": {"formation_energy_eV_per_atom": -0.507, "energy_above_hull_meV_per_atom": 23, "cohesive_energy_eV_per_atom": 4.45, "band_gap_eV": 0.0, "states_at_fermi_level_per_eV_per_atom": 0.34, "unenhanced_sommerfeld_coefficient_mJ_per_K2_per_mol_of_atoms": 0.8, "density_g_per_cm3": 7.56, "volume_Å3_per_atom": 24.78, "magnetic_order": "none", "formation_energy_with_spin_orbit_eV_per_atom": -0.498, "band_gap_with_spin_orbit_eV": 0.0, "states_at_fermi_level_with_spin_orbit_per_eV_per_atom": 0.36, "dimensions_of_bonding": 3, "is_polar": false, "nearest_neighbours_Å": {"Nb–Te": 2.79, "In–Te": 3.37}, "neighbours": {"In": "9 Te (3 at 3.37 and 6 at 3.81 Å) and 2 In at 3.67 Å", "Nb1 and Nb2": "6 Te at 2.79 to 3.06 Å and 2 Nb at 2.94 Å [NbTe₆ octahedron, angles 77 to 116°]", "Te1 and Te2": "6 Nb at 2.93 to 2.94 Å", "Te3": "4 Nb (3 at 2.79 and 1 at 3.04 Å) and 1 In at 3.37 Å", "Te4": "4 Nb (2 at 2.79, 1 at 2.80 and 1 at 3.06 Å) and 2 In at 3.81 Å"}, "lowest_mixture_of_other_formulas": [{"formula": "Nb3Te4", "space_group": "P6_3/m", "share_of_atoms": 0.893, "formation_energy_eV_per_atom": -0.559, "structure_is_from": "the Materials Project"}, {"formula": "Nb2In5", "space_group": "P4/mbm", "share_of_atoms": 0.061, "formation_energy_eV_per_atom": -0.135, "structure_is_by_analogy": true}, {"formula": "InTe", "space_group": "P6_3/mmc", "share_of_atoms": 0.046, "formation_energy_eV_per_atom": -0.48, "structure_is_by_analogy": true}], "energy_above_that_mixture_meV_per_atom": 23}, "structure": {"cell": {"a": 10.811, "c": 3.672}, "sites": [["In", "1a", 0, 0, 0], ["Nb", "3j", 0.4869, 0.0998, 0], ["Nb", "3k", 0.0997, 0.6102, 0.5], ["Te", "1c", "1/3", "2/3", 0], ["Te", "1f", "2/3", "1/3", 0.5], ["Te", "3j", 0.3383, 0.275, 0], ["Te", "3k", 0.0636, 0.3355, 0.5]], "relaxed_in": "r²SCAN", "before_relaxation": {"source": "a calculated one from the Alexandria database", "space_group": "P-6", "cell": {"a": 10.817, "c": 3.659}, "sites": [["In", "1a", 0, 0, 0], ["Nb", "3j", 0.4866, 0.1009, 0], ["Nb", "3k", 0.1008, 0.611, 0.5], ["Te", "1c", "1/3", "2/3", 0], ["Te", "1f", "2/3", "1/3", 0.5], ["Te", "3j", 0.3384, 0.2734, 0], ["Te", "3k", 0.0654, 0.3347, 0.5]]}}, "notes_on_the_results": {"notes": ["Through its 9 Te, In shares faces with 2 In and 3 Nb, edges with 6 Nb, and corners with 15 Nb. Through its 6 Te, Nb1 shares faces with 1 In and 2 Nb, edges with 4 Nb, and corners with 3 In and 8 Nb (Nb–Te–Nb 124 to 134°). Through its 6 Te, Nb2 shares faces with 2 Nb, edges with 2 In and 4 Nb, and corners with 2 In and 8 Nb (Nb–Te–Nb 124 to 134°).", "The relaxed crystal is itself among the listed phases, one from Alexandria.", "No lower state came from starting with parallel spins. The first, coarse run had moments, which died in the relaxation."]}, "run_times": {"relaxation_and_ground_state": ["The learned potential PET-MAD, first guess at the structure, which DFT may not use (15 atoms): 10 s on 4 vCPUs (Intel Xeon).", "r²SCAN single point, 3 runs (15 atoms): from 21 s (63 k-points, spin-polarised) to 46 s (160 k-points, spin-polarised, light settings) on 4 vCPUs, summing to 95 s.", "r²SCAN single point (15 atoms, 160 k-points, spin-polarised, light settings): 16 s on 16 vCPUs (AMD EPYC).", "r²SCAN relaxation, 2 runs (15 atoms): 27 s (350 k-points, 5 steps) and 48 s (160 k-points, spin-polarised, 8 steps) on 16 vCPUs.", "r²SCAN relaxation (15 atoms, 160 k-points, spin-polarised, 8 steps): 6 s on one H100 GPU.", "r²SCAN single point with band energies (15 atoms, 176 k-points, bands at 80 k-points): 1.7 min on 4 vCPUs (Intel Xeon 6975P-C).", "r²SCAN single point with density of states (15 atoms, 72 k-points, 576-point k-mesh for the density of states): 82 s on 4 vCPUs (Intel Xeon Platinum 8259CL).", "r²SCAN+SOC single point with density of states (15 atoms, 72 k-points, 576-point k-mesh for the density of states): 5 s on one H100 GPU.", "Together these used 44 vCPU-minutes and 11 s of an H100."]}}